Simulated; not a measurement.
{"formula": "AcPuZrO6", "space_group": "P-31c", "property": "magnetic ground state among collinear orders", "method": {"name": "r²SCAN", "program": "dft", "known_error": "On compounds of Ce, Yb and the actinides in our tests, it told rightly whether a magnet has a net moment or is an antiferromagnet in 29 of 41, and gave moments to 30 of 43 that have no magnetic order."}, "notes": ["The moments are spins alone, and a site's is that within a sphere whose radius is about 0.4 of its atom's shortest bond.", "The values with spin–orbit coupling rest on a further run, with no atom moved and the spins started along c. All the others leave it out. A small change in an actinide's spin doesn't show that the coupling matters little.", "A partly filled 5f shell has several states in r²SCAN, and a calculation can end in one that is up to 0.1 eV per atom above the lowest, with another gap and another ranking of the magnetic orders.", "The moments on plutonium are the spins alone, without the orbital moment, which opposes the spin and is usually as large or larger. The real moments on plutonium, and their order, may be quite different, or they may vanish.", "r²SCAN puts the filled 5f levels of plutonium too high and the empty ones too low, so the real gap may be much wider than r²SCAN's, as it was by 1.5 to 2 eV in our tests of three dioxides."], "caution": "Some of these results are doubtful; see the notes after them.", "values": {"magnetic_order": "antiferromagnetic", "kind_of_order_is_decided_in_this_method": true, "net_moment_μB_per_formula_unit": 0.0, "site_moments_μB": {"Pu": [2.72, -2.72]}, "with_spin_orbit": {"sizes_of_spin_moments_μB": {"Pu": 2.54}}, "without_it_on_the_same_k_points": {"sizes_of_spin_moments_μB": {"Pu": 2.72}}, "list_of_orders_from_another_structure_or_filling": [{"order": "the ground state's order (spins opposed in 2/3 of the Pu–Pu pairs at 5.67 Å and half at 6.15 Å)", "energy_meV_per_magnetic_atom": -449}, {"order": "spins opposed in 2/3 of the Pu–Pu pairs at 5.67 Å and 2/3 at 6.15 Å", "energy_meV_per_magnetic_atom": -329}, {"order": "spins opposed in 2/3 of the Pu–Pu pairs at 5.67 Å and 1/3 at 6.15 Å", "energy_meV_per_magnetic_atom": -329}, {"order": "spins opposed in none of the Pu–Pu pairs at 5.67 Å and all at 6.15 Å", "energy_meV_per_magnetic_atom": -224}, {"order": "parallel spins", "energy_meV_per_magnetic_atom": 0}]}, "structure": {"cell": {"a": 5.683, "c": 10.386}, "sites": [["Ac", "2b", 0, 0, 0], ["Pu", "2c", "1/3", "2/3", 0.25], ["Zr", "2d", "2/3", "1/3", 0.25], ["O", "12i", 0.004, 0.3698, 0.6426]], "relaxed_in": "r²SCAN", "starting_structure": "a calculated one from the Alexandria database"}, "ground_state": {"method": "r²SCAN", "program": "dft", "energy_above_hull_meV_per_atom": 74}, "notes_on_the_results": {"notes": ["By their coarse meshes of k-points, the list's energies can be several meV off.", "Spins are opposed in 2/3 of the Pu–Pu pairs at 5.68 Å and in half at 6.14 Å.", "This is the lowest state found from nine collinear starts. The list's distances and energies, per Pu, are from rougher runs with fewer k-points, on the structure to which parallel spins first relaxed. With the full k-points, this state lies 17.6 meV per Pu below parallel spins. The list leaves out further states, from +1.5 up. In the list, the states at −224 and 0 are metals.", "The starting structure's symmetry leaves electrons in a partly filled degenerate level, which this order's lower symmetry splits. Parallel spins weren't found with the same distortion, so the small difference between the two may hold more than a coupling of the spins.", "Spin–orbit coupling, which the search of orders leaves out, splits an f shell's levels by itself, so the real crystal may gain nothing by distorting.", "The list is from before parallel spins gained 433 meV per Pu, so its differences hold much of that gain, and aren't couplings of the spins."]}}